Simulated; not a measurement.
{"formula": "BaSr3Pd", "space_group": "Cmc2_1", "property": "electric field gradients and quadrupole couplings", "method": {"name": "r²SCAN+rVV10", "program": "our DFT code", "known_error": "In our tests on 74 crystals, none a known magnet or with a U, 83 quadrupole couplings lay typically 10% from the measured ones, but small ones can be far off, and in four salts with nearly degenerate d orbitals Fe's Mössbauer splittings were mostly 1.6 to 3 times too large."}, "notes": ["The gradients are for atoms at rest. Vzz is the tensor's principal value of largest size. A coupling is the size of eQVzz/h, for the isotope's tabulated quadrupole moment Q (Stone, IAEA, INDC(NDS)-0833, 2021). A site's number counts its element's sites in the structure's order.", "The gradient at Pd is what is left of large parts that cancel. In our repeats of gradients over 0.3 × 10²¹ V/m² that passed our other checks, our DFT code's and VASP's sizes differed by over a quarter at 3 of 36 sites of Pd and 12 of 55 of Pt.", "The gradients are those of the magnetic state, whose order, uneven filling of the orbitals or slight distortion can give a site a gradient or an asymmetry that the structure's symmetry forbids. Where it makes a site's atoms differ, the largest is given. An NQR line leaves out the hyperfine field of that order, which would split it."], "caution": "Some of these results are doubtful; see the notes after them.", "structure": {"cell": {"a": 8.618, "b": 15.171, "c": 7.2}, "sites": [["Ba", "4a", 0, 0.0843, 0], ["Sr", "4a", 0, 0.4156, 0.4681], ["Sr", "8b", 0.2473, 0.3287, 0.9849], ["Pd", "4a", 0, 0.2503, 0.2389]], "relaxed_in": "r²SCAN+rVV10", "starting_structure": "a calculated one from the Open Quantum Materials Database"}, "values": {"sites": {"Ba": {"Vzz_1e21_V_per_m2": -2.47, "asymmetry": 0.69, "Vzz_axis": "towards a neighbouring Pd", "isotope": "137Ba", "quadrupole_coupling_size_MHz": 14.1, "highest_NQR_line_MHz": 7.6}, "Sr1": {"Vzz_1e21_V_per_m2": -3.45, "asymmetry": 0.42, "isotope": "87Sr", "quadrupole_coupling_size_MHz": 25.5, "highest_NQR_line_MHz": 4.18}, "Sr2": {"Vzz_1e21_V_per_m2": -5.12, "asymmetry": 0.22, "isotope": "87Sr", "quadrupole_coupling_size_MHz": 37.7, "highest_NQR_line_MHz": 6.26}, "Pd": {"Vzz_1e21_V_per_m2": 3.64, "asymmetry": 0.38, "isotope": "105Pd", "quadrupole_coupling_size_MHz": 58.1, "highest_NQR_line_MHz": 17.0}}}, "ground_state": {"method": "r²SCAN+rVV10", "program": "our DFT code", "energy_above_hull_meV_per_atom": 5, "magnetic_order": "ferromagnetic", "kind_of_order_is_decided_in_this_method": false}, "notes_on_the_results": {"notes": ["At Sr1, Sr2 and Pd, a coarser mesh of k-points may change the gradient by up to a quarter, or by 0.04 × 10²¹ V/m² where it is small.", "The remaining notes are on the crystal's structure and ground state.", "The magnetic order is undecided, since no order with opposed spins was tried. DFT often gives a metal weak moments that the real one lacks, so this one's may not be real."]}, "run_times": {"this_property": ["Our DFT code, r²SCAN+rVV10 single point with electric field gradients, 2 runs (10 atoms, spin-polarised): 9.6 min (420 k-points) and 12 min (840 k-points) on 16 vCPUs (Intel Xeon)."]}}